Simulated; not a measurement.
{"material": "amorphous Ge₃₀Te₅₇Se₁₃", "family": "selector and phase-change alloys", "design": {"base": "Te", "second": "Se", "second_percent": 13, "third": "Ge", "third_percent": 30, "fourth": null, "fourth_percent": 0}, "nominal_atomic_percent": {"Ge": 30.0, "Se": 13.0, "Te": 57.0}, "method": "One cell of this glass, which learned potentials quenched from the melt and DFT then relaxed. One cell's values scatter about the glass's. The melts were cooled under a load, which was chosen to bring six trial glasses near their measured densities. So fast a quench leaves more disorder than a real glass has, and the composition may really crystallise or unmix. VASP then calculated the cells in r²SCAN+rVV10 at one k-point, without spin. A learned potential proposes how the ions follow a strain or a field, and directions in which it slides are pinned. That can leave one cell's modulus a fifth too high. The moduli are Voigt's averages, an upper bound. Neighbours are counted within 0.4 Å of the sum of their covalent radii but not across four-membered rings, and their means are over the atoms. The mean bond length averages each kind of bond's median. The formation energy is from the elements' crystals and molecules, with no correction. The electrons' responses are plain r²SCAN's. The spectrum is of independent electrons on a finer mesh, with the empty bands raised by HSE06's shift. Tauc's line is fitted where α is 100,000 to 400,000 per cm. The index is at 1550 nm, from that spectrum alone. The index leaves out the defects' absorption, below the Tauc gap or under 0.25 eV in r²SCAN. A nearly gapless cell's index can be a fifth from the others'.", "check_against_measurements": {"summary": "Against measurements on chalcogenide films and glasses, this method's mean error, and its root-mean-square error in a change, were: density 3% low and 4% (32 cases, and 1 with no value); Young's modulus 14% low and 20% (32 cases); index 7% high and 11% (18 cases); dielectric constant κ 4% high and 24% (8 cases, and 2 with no value); Tauc gap 22% low and 29% (27 cases). Over amorphous materials of all sorts, they were 1% high and 2% for 50 bond lengths, and 1% high and 13% for 53 coordination numbers. Between like materials the Tauc gap did no better than predicting no change. There were too few cases to judge dielectric constant κ. No formation energy or thermal conductivity was compared.", "properties": {"density": {"bar": "met", "least_change_taken_as_resolved": "10%"}, "Young's modulus": {"bar": "missed, with an error in a change of 20%, against a bar of 13% and 44% for predicting no change", "least_change_taken_as_resolved": "22%"}, "refractive index": {"bar": "missed, with an error in a change of 11%, against a bar of 3.5% and 22% for predicting no change", "least_change_taken_as_resolved": "13%"}, "mean bond length": {"bar": "missed, with an error in a change of 2.7% among films, against a bar of 2% and 22% for predicting no change", "least_change_taken_as_resolved": "4%"}, "mean coordination number": {"bar": "missed, with an error in a change of 13% (15% among films), against a bar of 10% and 69% for predicting no change", "least_change_taken_as_resolved": "17%"}}, "failed": {"Tauc gap, between like materials": "an error in a change of 29%, against a bar of 9% and 24% for predicting no change"}}, "atoms_in_the_cell": {"Ge": 30, "Se": 13, "Te": 57}, "density_g_per_cm3": 5.176, "youngs_modulus_gpa": 19.598, "mean_coordination": 2.6, "mean_bond_length_angstrom": 2.615, "formation_energy_ev_per_atom": 0.01, "static_dielectric_constant": 21.356, "refractive_index": 3.859, "tauc_gap_ev": 0.707, "bulk_modulus_gpa": 16.095, "shear_modulus_gpa": 7.555, "electronic_dielectric_constant": 12.799, "hse06_gap_between_levels_at_gamma_ev": 0.923, "failures": [], "structure_from_the_learned_potential": {"cubic_cell_side_angstrom": 14.868, "positions_angstrom": {"Ge": [[12.866, 4.588, 3.631], [3.645, 0.278, 6.629], [11.951, 11.404, 12.501], [11.049, 12.32, 3.071], [13.874, 1.359, 2.618], [1.901, 2.654, 9.351], [7.239, 5.622, 8.224], [5.697, 2.423, 12.384], [11.661, 14.249, 9.18], [2.824, 5.268, 12.522], [14.123, 8.027, 1.587], [13.249, 1.989, 10.164], [1.898, 12.385, 7.833], [6.358, 6.027, 14.466], [2.032, 9.784, 2.167], [6.514, 4.397, 3.955], [5.838, 0.729, 4.201], [9.488, 3.034, 10.803], [2.908, 11.136, 11.319], [8.995, 12.733, 13.526], [14.413, 5.047, 6.796], [9.956, 7.784, 8.445], [2.498, 9.159, 8.204], [4.036, 0.719, 0.537], [10.472, 0.493, 1.876], [7.572, 13.373, 1.632], [7.419, 7.538, 2.16], [7.388, 9.279, 10.443], [14.07, 11.123, 9.647], [6.854, 2.214, 8.652]], "Se": [[1.761, 13.824, 5.972], [7.277, 4.261, 10.205], [9.468, 5.676, 7.458], [2.987, 10.267, 4.33], [12.316, 4.222, 5.926], [2.24, 8.886, 10.525], [11.847, 11.873, 9.159], [7.727, 11.425, 0.374], [13.394, 0.67, 8.169], [4.862, 0.226, 13.271], [8.212, 7.5, 14.767], [11.619, 13.311, 1.048], [0.484, 2.218, 11.222]], "Te": [[12.248, 0.856, 4.618], [12.487, 7.476, 14.478], [13.47, 9.382, 11.469], [14.282, 5.956, 9.23], [5.016, 13.81, 2.355], [12.373, 8.172, 7.562], [8.808, 13.353, 3.964], [9.484, 14.374, 7.75], [3.662, 2.069, 4.707], [5.907, 9.995, 12.463], [7.949, 11.56, 9.328], [5.024, 6.567, 1.759], [9.518, 7.895, 11.013], [1.739, 7.298, 1.409], [14.198, 12.763, 13.27], [12.391, 2.071, 0.521], [5.97, 14.015, 6.286], [8.467, 9.387, 6.936], [7.725, 1.019, 11.218], [5.726, 4.24, 6.684], [0.695, 6.939, 5.341], [2.924, 6.837, 7.119], [7.925, 2.104, 3.675], [0.996, 2.861, 6.896], [8.406, 0.275, 14.793], [14.39, 10.503, 2.329], [4.924, 8.674, 4.762], [7.342, 3.546, 14.501], [10.824, 4.014, 2.084], [3.58, 0.618, 9.209], [11.698, 0.44, 11.612], [0.337, 3.531, 3.133], [4.561, 3.113, 1.365], [10.837, 9.757, 2.842], [7.052, 9.826, 3.389], [2.121, 3.916, 14.689], [12.899, 7.145, 3.746], [0.546, 14.146, 2.386], [11.019, 10.135, 5.895], [4.206, 11.167, 8.063], [1.09, 10.55, 13.469], [14.234, 4.785, 13.864], [12.028, 4.285, 9.841], [6.8, 12.633, 11.759], [3.238, 11.211, 0.344], [12.861, 13.074, 4.877], [1.57, 0.071, 14.863], [9.805, 4.101, 13.297], [4.984, 6.8, 12.396], [0.678, 6.732, 12.395], [11.024, 9.855, 14.651], [0.919, 13.033, 10.224], [0.231, 10.353, 7.255], [6.06, 7.98, 8.584], [8.788, 5.965, 3.784], [9.41, 2.23, 7.593], [3.518, 4.51, 10.126]]}}, "structure_relaxed_by_dft": {"cubic_cell_side_angstrom": 14.98, "positions_angstrom": {"Ge": [[12.921, 4.781, 3.791], [3.525, 0.162, 6.469], [12.257, 11.265, 12.554], [11.135, 12.431, 2.834], [13.933, 1.424, 2.59], [1.803, 2.414, 9.603], [7.36, 5.713, 8.275], [5.977, 2.537, 12.556], [11.742, 14.147, 9.232], [3.143, 4.94, 12.98], [14.152, 7.926, 1.425], [13.12, 1.774, 10.467], [1.885, 12.775, 8.13], [6.343, 6.394, 14.766], [1.949, 9.678, 2.151], [6.572, 4.534, 4.079], [5.852, 0.84, 4.198], [9.474, 3.45, 11.338], [3.434, 10.969, 11.292], [8.876, 12.911, 13.333], [14.503, 5.231, 7.03], [10.047, 7.913, 8.308], [2.559, 9.25, 8.274], [4.161, 0.841, 0.487], [10.541, 0.427, 1.674], [7.677, 13.599, 1.463], [7.383, 7.798, 2.428], [7.469, 9.453, 10.464], [14.181, 11.059, 9.704], [7.062, 2.238, 8.842]], "Se": [[1.73, 13.716, 5.888], [7.401, 4.421, 10.319], [9.597, 5.685, 7.56], [2.753, 10.369, 4.317], [12.45, 4.333, 6.081], [2.47, 8.794, 10.566], [12.099, 11.844, 8.774], [7.704, 11.649, 0.206], [13.35, 0.7, 8.347], [5.009, 0.36, 13.32], [8.203, 7.844, 0.175], [11.702, 13.375, 0.767], [0.295, 2.099, 11.429]], "Te": [[12.38, 0.748, 4.61], [12.603, 7.334, 14.381], [13.696, 9.229, 11.474], [13.964, 6.675, 9.151], [5.147, 14.046, 2.293], [12.45, 8.342, 7.419], [8.968, 13.615, 3.771], [9.552, 14.449, 7.803], [3.614, 2.107, 4.708], [5.967, 9.816, 12.564], [7.953, 11.839, 9.455], [4.992, 6.812, 2.003], [9.706, 8.161, 10.887], [1.686, 7.177, 1.464], [14.7, 12.352, 13.427], [12.385, 2.284, 0.57], [5.948, 14.157, 6.208], [8.411, 9.411, 6.864], [8.141, 1.151, 11.351], [5.831, 4.282, 6.797], [0.815, 6.906, 5.403], [3.028, 6.93, 7.129], [7.951, 2.198, 3.658], [0.892, 2.973, 7.203], [8.522, 0.378, 14.697], [14.446, 10.508, 1.875], [4.813, 8.996, 4.888], [7.412, 3.955, 14.889], [10.886, 4.103, 2.262], [3.412, 0.304, 9.085], [11.834, 14.89, 11.77], [0.203, 3.629, 3.228], [4.522, 3.228, 1.383], [10.679, 9.876, 2.961], [6.957, 10.151, 3.514], [1.865, 3.85, 0.078], [12.998, 7.359, 3.739], [0.574, 14.364, 2.227], [10.69, 10.565, 5.697], [4.202, 11.319, 8.273], [1.503, 10.095, 13.535], [14.293, 4.699, 13.788], [11.847, 4.093, 10.384], [6.711, 13.13, 11.576], [3.447, 10.85, 0.357], [13.032, 13.076, 4.589], [1.802, 14.905, 14.837], [9.764, 4.757, 13.543], [4.928, 7.063, 12.684], [0.963, 6.201, 12.146], [11.251, 9.818, 14.591], [0.705, 12.99, 10.688], [0.345, 10.428, 7.394], [6.124, 7.996, 8.696], [8.774, 6.185, 4.006], [9.535, 2.197, 7.673], [3.839, 3.584, 10.725]]}}, "run_times": ["melt and quench on a learned NEP in LAMMPS, and an anneal on PET-MAD-S 1.6, 6 runs (100 atoms): 653 to 724 s each on 4 vCPUs (Intel Xeon).", "r²SCAN+rVV10 relaxation in VASP, 6 runs (100 atoms): 648 to 2,248 s each on 16 vCPUs (AMD EPYC, Intel Xeon).", "r²SCAN response to a field in VASP, 4 runs (100 atoms): 1,782 to 4,840 s each on 16 vCPUs (AMD EPYC, Intel Xeon).", "r²SCAN+rVV10 force constants in VASP, 4 runs (100 atoms): 585 to 818 s each on 16 vCPUs (AMD EPYC, Intel Xeon).", "r²SCAN+rVV10 elastic constants in VASP, 6 runs (100 atoms): 846 to 1,459 s each on 16 vCPUs (AMD EPYC, Intel Xeon).", "HSE06 levels in VASP, 4 runs (100 atoms): 175 to 241 s each on 16 vCPUs (AMD EPYC, Intel Xeon).", "r²SCAN optical spectrum in VASP, 4 runs (100 atoms): 531 to 990 s each on 16 vCPUs (AMD EPYC, Intel Xeon)."]}